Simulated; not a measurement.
{"formula": "Ti3PtZn2", "space_group": "P4mm", "property": "a calculation that gave no result", "of": {"calculation": "the spins' linear response", "settings": {"transition": "Néel", "functional": "r2SCAN"}}, "method": {"name": "the spins' linear response, for the crystal as relaxed in r²SCAN", "program": "dft"}, "caution": "The crystal's structure or ground state is in some doubt; see the notes after the results.", "structure": {"cell": {"a": 3.236, "c": 8.918}, "sites": [["Ti", "1a", 0, 0, 0], ["Ti", "1a", 0, 0, 0.3414], ["Ti", "1b", 0.5, 0.5, 0.5242], ["Pt", "1b", 0.5, 0.5, 0.8514], ["Zn", "1a", 0, 0, 0.6877], ["Zn", "1b", 0.5, 0.5, 0.1754]], "relaxed_in": "r²SCAN", "starting_structure": "a calculated one from the Open Quantum Materials Database"}, "ground_state": {"method": "r²SCAN", "program": "dft", "energy_above_hull_meV_per_atom": 84, "magnetic_order": "antiferromagnetic"}, "notes_on_the_results": {"notes": ["The calculation in r²SCAN gave no ordering temperature. The response couldn't be completed, as happens where a moment dies on the finer mesh or the state is unstable, so there are no values.", "The remaining notes are on the crystal's structure and ground state.", "Only some starts reach its moments, and DFT often gives such a metal moments that the real one lacks, so this one's may not be real."]}, "run_times": {"this_calculation": ["r²SCAN single point (12 atoms, 72 k-points, spin-polarised, light settings): 17 s on 4 vCPUs (Intel Xeon).", "r²SCAN single point with exchange couplings, stopped by an error (12 atoms, 486 k-points, spin-polarised): 4.7 min on 16 vCPUs (AMD EPYC).", "Together these used 77 vCPU-minutes."]}}